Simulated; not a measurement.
{"formula": "CaNiCuGa", "space_group": "R3m", "property": "relaxed structure and formation energy", "method": {"name": "r²SCAN", "program": "dft", "known_error": "On alloys and other crystals with few anions or none in our tests, it missed measured formation enthalpies by 0.05 eV per atom and volumes by 1.5% on average. Its competing phases and elements may have used any of our builds. Put on one zero, their energies agreed within 0.13 meV per atom in nine of ten, but about one magnetic run in fifty ended in another state."}, "notes": ["A learned potential took the relaxation's first steps, and DFT finished it. No distortion of lower symmetry was looked for, except any that an order of spins or orbitals brings, so the crystal may be unstable against one.", "The hull is built from a list of measured and predicted phases of these elements, in the same method. Most of those were relaxed by a learned potential and then loosely by DFT, which in a few left the potential's cell as it was.", "In our tests the cohesive energies of 22 transition metals missed by 0.4 eV per atom on average, and a compound carries its elements' errors in proportion.", "The states at the Fermi level are averaged over about 0.1 eV.", "The formation energy is relative to fcc Ca, ferromagnetic fcc Ni, fcc Cu and α-Ga.", "Our list of phases has no other structure of this formula, so none was compared."], "structure": {"cell": {"a": 4.147, "c": 14.772}, "sites": [["Ca", "3a", 0, 0, 0], ["Ni", "3a", 0, 0, 0.1884], ["Cu", "3a", 0, 0, 0.8094], ["Ga", "3a", 0, 0, 0.5088]], "relaxed_in": "r²SCAN", "before_relaxation": {"source": "a calculated one from the Alexandria database", "space_group": "R3m", "cell": {"a": 4.187, "c": 14.858}, "sites": [["Ca", "3a", 0, 0, 0], ["Ni", "3a", 0, 0, 0.1903], ["Cu", "3a", 0, 0, 0.8073], ["Ga", "3a", 0, 0, 0.5097]]}}, "values": {"formation_energy_eV_per_atom": -0.337, "energy_above_hull_meV_per_atom": 48, "cohesive_energy_eV_per_atom": 3.7, "band_gap_eV": 0.0, "states_at_fermi_level_per_eV_per_atom": 0.47, "unenhanced_sommerfeld_coefficient_mJ_per_K2_per_mol_of_atoms": 1.1, "density_g_per_cm3": 5.25, "volume_Å3_per_atom": 18.33, "magnetic_order": "none", "dimensions_of_bonding": 3, "is_polar": true, "nearest_neighbours_Å": {"Ni–Ga": 2.4, "Cu–Ga": 2.44, "Ca–Ni": 2.78}, "neighbours": {"Ca": "4 Ni (1 at 2.78 and 3 at 3.21 Å), 4 Cu (1 at 2.82 and 3 at 3.19 Å) and 6 Ga (3 at 3.34 and 3 at 3.53 Å)", "Ni": "3 Ga at 2.40 Å, 3 Cu at 2.49 Å and 4 Ca (1 at 2.78 and 3 at 3.21 Å)", "Cu": "3 Ga at 2.44 Å, 3 Ni at 2.49 Å and 4 Ca (1 at 2.82 and 3 at 3.19 Å)", "Ga": "3 Ni at 2.40 Å, 3 Cu at 2.44 Å and 6 Ca (3 at 3.34 and 3 at 3.53 Å) [distorted icosahedron]"}, "lowest_mixture_of_other_formulas": [{"formula": "Ca3Ni4Ga4", "space_group": "I-43m", "share_of_atoms": 0.688, "formation_energy_eV_per_atom": -0.508, "structure_is_from": "the Materials Project"}, {"formula": "CaCu5", "space_group": "P6/mmm", "share_of_atoms": 0.281, "formation_energy_eV_per_atom": -0.115, "structure_is_from": "the Materials Project"}, {"formula": "CaCu", "space_group": "P2_1/m", "share_of_atoms": 0.031, "formation_energy_eV_per_atom": -0.108, "structure_is_from": "the Materials Project"}], "energy_above_that_mixture_meV_per_atom": 48}, "notes_on_the_results": {"notes": ["No lower state came from starting with parallel or opposed spins."]}, "run_times": {"relaxation_and_ground_state": ["The learned potential PET-OMat, first guess at the structure, which DFT may not use (4 atoms): 8 s on 4 vCPUs (AMD EPYC).", "r²SCAN single point, 8 runs: from 8 s (4 atoms, 500 k-points, light settings) to 45 s (8 atoms, 250 k-points, spin-polarised, light settings) on 4 vCPUs (AMD EPYC), summing to 2.1 min.", "r²SCAN single point (8 atoms, 392 k-points, spin-polarised, light settings): 24 s on 16 vCPUs (AMD EPYC).", "r²SCAN relaxation (4 atoms, 675 k-points, 6 steps): 19 s on 4 vCPUs (AMD EPYC).", "r²SCAN relaxation (4 atoms, 3,584 k-points, 5 steps): 21 s on 16 vCPUs (AMD EPYC).", "r²SCAN single point with band energies (4 atoms, 675 k-points, bands at 317 k-points): 26 s on 4 vCPUs (AMD EPYC).", "Together these used 24 vCPU-minutes."]}}